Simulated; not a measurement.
{"formula": "CoNi12Sb3", "space_group": "P4/mmm", "property": "plasma frequency and Fermi velocity", "method": {"name": "r²SCAN", "program": "The DFT code and BoltzTraP2 26.3.1", "known_error": "In our tests on 28 metals, its plasma frequencies missed the measured ones by 13% in the median and were mostly too high, most of all in the magnets Fe and FeSn, at 1.7 and 2.6 times the measured."}, "notes": ["BoltzTraP2 interpolated the bands from 4732 irreducible k-points. The sums over the Fermi surface are at 300 K, without spin–orbit coupling. The plasma frequency is Drude's, unscreened. All electrons are taken to have one mean free path λ, which isn't calculated. Correlations that make electrons heavier are left out.", "These are the figures of the magnetic order that is given, and can change much with that order.", "The remaining notes are on the crystal's structure and ground state.", "r²SCAN puts the magnetic metals Cr, Fe and Co too low in energy beside many of their compounds, so one that has been made can seem unstable, most of all where that element is among its competing phases.", "r²SCAN can give a metal moments that are too large, or that the real one lacks, and can choose the wrong order."], "caution": "The crystal's structure or ground state is in some doubt; see the notes after the results.", "structure": {"cell": {"a": 3.668, "c": 14.397}, "sites": [["Co", "1a", 0, 0, 0], ["Ni", "1c", 0.5, 0.5, 0], ["Ni", "1d", 0.5, 0.5, 0.5], ["Ni", "2h", 0.5, 0.5, 0.2463], ["Ni", "4i", 0, 0.5, 0.1136], ["Ni", "4i", 0, 0.5, 0.3717], ["Sb", "1b", 0, 0, 0.5], ["Sb", "2g", 0, 0, 0.2399]], "relaxed_in": "r²SCAN", "starting_structure": "a calculated one from the Alexandria database"}, "values": {"plasma_frequency_eV": 2.52, "rms_fermi_velocity_1e5_m_per_s": 1.85, "resistivity_times_mean_free_path_1e-16_ohm_m2": 18.8, "lowest_plasma_frequency_eV": 2.3, "highest_plasma_frequency_eV": 2.63, "resistivity_times_mean_free_path_along_best_axis_1e-16_ohm_m2": 16.8, "resistivity_times_mean_free_path_along_worst_axis_1e-16_ohm_m2": 24.7, "spin_polarisation_of_current_percent": 41}, "ground_state": {"method": "r²SCAN", "program": "dft", "energy_above_hull_meV_per_atom": 48, "magnetic_order": "ferromagnetic", "kind_of_order_is_decided_in_this_method": false}, "notes_on_the_results": {"notes": ["The plasma frequency is 2.63 eV in the ab plane and 2.30 along c, with a root mean square of 2.52.", "The resistivity times λ is 16.8 × 10⁻¹⁶ Ω m² in the ab plane and 24.7 along c, with a harmonic mean of 18.8.", "The mean plasma frequency is 2.12 eV for the majority spin and 1.37 eV for the minority spin, which add in squares. In these sums the two spins have 0.21 and 0.64 states per eV and atom, with root-mean-square velocities of 3.13 and 1.16 × 10⁵ m/s. With one relaxation time, the current's spin polarisation is 41%, in favour of the majority spin.", "The remaining notes are on the crystal's structure and ground state.", "The magnetic order is undecided, since the lowest states are too close to rank with confidence."]}, "run_times": {"this_property": ["r²SCAN single point with band energies, 38 runs (16 atoms, 1,296 k-points, spin-polarised): from 42 s (bands at 56 k-points) to 4.4 min (bands at 285 k-points) on 16 vCPUs, summing to 64 min.", "BoltzTraP2, band interpolation and Boltzmann transport, 5 runs (16 atoms): from 6 s (26 bands, 56 irreducible k-points) to 30 s (27 bands, 1,710 irreducible k-points) on 4 vCPUs (AMD EPYC), summing to 62 s.", "BoltzTraP2, band interpolation and Boltzmann transport (16 atoms, 27 bands, 4,732 irreducible k-points): 2.2 min on 32 vCPUs (AMD EPYC).", "Together these used 18 vCPU-hours."]}}